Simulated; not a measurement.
{"formula": "CuCd2GaTe4", "space_group": "I-42m", "property": "refractive index and optical absorption", "method": {"name": "r²SCAN+rVV10 by independent particles, moved to HSE06's gap, without excitons, local fields, phonons or spin–orbit coupling", "program": "dft", "known_error": "In our tests on 54 crystals with direct gaps over 1.2 eV, it missed the refractive index measured below the gap by 3% on average, while Abbe numbers were about a quarter too high, and absorption near the edge was often only half the measured."}, "notes": ["The onsets share the error of HSE06's gap. In our tests on 80 compounds of Cu or Ag, HSE06 missed the measured gap by 0.35 eV on average, and was usually too narrow.", "The remaining notes are on the crystal's structure and ground state.", "r²SCAN+rVV10 puts Cu's and Ag's filled d levels too high, so such a compound's gap is typically 0.6 to 1.1 eV too narrow, and can close.", "With spin–orbit coupling a gap in r²SCAN+rVV10 is usually too narrow, so it needn't be nearer the real one than the gap without."], "caution": "Some of these results are doubtful; see the notes after them.", "structure": {"cell": {"a": 6.219, "c": 12.655}, "sites": [["Cu", "2a", 0, 0, 0], ["Cd", "4d", 0, 0.5, 0.25], ["Ga", "2b", 0, 0, 0.5], ["Te", "8i", 0.246, 0.246, 0.1125]], "relaxed_in": "r²SCAN+rVV10", "starting_structure": "a calculated one from the Materials Project"}, "values": {"refractive_index_at_long_wavelengths": 2.93, "electronic_permittivity": 8.61, "refractive_index_at_589_nm": 3.46, "refractive_index_at_589_nm_by_polarisation": {"across c": 3.5, "along c": 3.39}, "birefringence_at_long_wavelengths": 0.028, "birefringence_at_589_nm": 0.112, "abbe_number": null, "onset_of_direct_absorption_at_1_per_μm_eV": 1.37, "onset_above_band_gap_eV": 0.03, "onset_of_direct_absorption_at_10_per_μm_eV": 2.25, "direct_absorption_at_589_nm_per_μm": 7.1, "efficiency_of_an_ideal_solar_cell_0.5_μm_thick_by_direct_absorption_percent": 31.8}, "ground_state": {"method": "r²SCAN+rVV10", "program": "dft", "energy_above_hull_meV_per_atom": 24, "magnetic_order": "none"}, "notes_on_the_results": {"notes": ["Every transition is moved up by 0.54 eV, which makes the least direct gap 1.34 eV, as in HSE06. That is also its band gap.", "The transition across r²SCAN+rVV10's least direct gap, at Γ, is allowed: its Kane energy 2|p|²/m is 8.9 eV, as a mean over polarisations (9.3 across c and 8.1 along c). That is summed over the 3 transitions within about 0.03 eV of the lowest.", "The polarisations' onsets lie close together: their spread, from where one reaches 1 per μm to where all do, is 0.04 eV.", "Up to 8 eV, the mean ε₂, smoothed, has peaks of 8.4 at 2.6 eV and 12 at 5.4 eV.", "Light of 589 nm lies above the direct gap, so the index there is the real part of a complex one, which we haven't tested and which can change fast with the wavelength. The mean index doesn't rise from 656 nm to 486, where it is 3.33 and 3.33, so it has no Abbe number.", "Sunlight (AM1.5G) offers 35.1 mA/cm² above the band gap of 1.34 eV, of which a film 500 nm thick on a mirror, with no reflection at its front, absorbs 33.3. With only the radiative loss of a perfect absorber with that gap, a film's efficiency would be 31.8%.", "Spin–orbit coupling, which is left out, narrows the least direct gap by 0.28 eV, and may move the onsets by as much. The absorption at 589 nm could then be much stronger."]}, "run_times": {"this_property": ["HSE06 single point with band energies (8 atoms, 75 k-points, bands at 1 k-point): 73 s on 16 vCPUs (AMD EPYC).", "r²SCAN+rVV10 single point with independent-particle optics, 2 runs (8 atoms, 147 k-points): 53 s (1 k-point for the optics, 14 empty bands) and 4.9 min (44 empty bands) on 4 vCPUs.", "Together these used 43 vCPU-minutes."]}}